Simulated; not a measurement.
{"material": "Al0.67Sc0.33N with Ga on 50% of the cation sites, stress-free", "series": ["Wurtzites with 24 Ga on cation sites, in a cell of 48 formula units, stress-free: the host changes", "Al0.67Sc0.33N with n Ga on cation sites, in a cell of 48 formula units, stress-free: the number n changes"], "method": "Plane-wave PAW DFT in our DFT code, with static nuclei, in a neutral periodic cell of 48 formula units, Ga24Sc16Al8N48. Structures were searched with the learned potential PET-MAD, which also proposed the steps, and relaxed on r²SCAN+rVV10's forces at the k-point (¼, ¼, ¼). Values in r²SCAN, PBEsol and LDA are each relaxed again in that functional, on its own lattice, and HSE06's are single points on the r²SCAN+rVV10 structures. Energies, gaps and charges are taken on four k-points that include Γ, after a search for lower electronic states, which also tries spin in the main method, and in the others if the gap is narrow. A gap is between the last filled and the first empty level there, a defect's included. The smooth cutoff is centred at 570 eV, or 510 eV in HSE06. The cell's size and c/a are free, and it keeps its hexagonal or cubic shape. The cations are in one fixed quasi-random arrangement. Coordinations are Hoppe's effective ones, with their weighted bond lengths. The layered structure is the wurtzite's own cell, relaxed with each column's mean buckling held at zero, so it needn't be a minimum. Rock salt and zinc blende have a quasi-random arrangement of their own. Two cells' levels are lined up by the mean electrostatic potential at their N atoms. There is no vibrational, surface or interface energy.", "known_errors": ["The checks against measurements give mean differences, for r²SCAN+rVV10 unless another method is named. Our marks were set beforehand. A value's is in brackets, and changes between compositions or stresses have to be within 50% of their size, with 80% going the right way.", "The lattice constant a, against AlScN and GaScN films: 0.8% off on 13 values (mark 1%); the changes are 31% off; 9 of 9 go the right way. This met our marks.", "The ratio c/a, against AlScN, AlBN, GaScN and ZnMgO films: 0.9% off on 20 values (mark 1.5%); the changes are 33% off; 12 of 12 go the right way. This met our marks.", "The HSE06 gap, against AlScN, AlBN, AlYN and ZnMgO films: 12% off on 13 values (mark 10%); the changes are 39% off; 7 of 8 go the right way. This missed our marks.", "The dopant's share past which rock salt is lower than wurtzite, against where it first appears in films: 33% off on 4 values (mark 25%). This missed our marks. It's 49% against 35 to 40% in AlScN, 37% against 58% in ZnMgO, and 19% against 30% in AlCrN.", "Other dopants weren't checked, nor the effects of vacancies or strain.", "VASP's r²SCAN+rVV10 differs by 1% on 7 energies (of 339 meV per formula unit on average).", "In undoped crystals, on 33 energies (of 350 meV per formula unit on average), the differences from the RPA are 3% for r²SCAN+rVV10, 5% for r²SCAN, 9% for PBEsol, 6% for LDA and 4% for HSE06.", "A doped cell's stress-free phases are searched twice, the second time harder. So a lower form may remain.", "Another quasi-random arrangement of the dopants changed 36 energies between phases by 5% on average, and 27 meV per formula unit at most."], "energy_over_the_wurtzite_phase_meV_per_formula_unit": {"layered hexagonal (held flat)": {"r²SCAN+rVV10": 182.2, "r²SCAN": 193.8, "PBEsol": 158.3, "LDA": 155.6, "HSE06": 188.8, "methods_agree_on_the_sign": "yes"}, "rock salt": {"r²SCAN+rVV10": 300.2, "r²SCAN": 353.9, "PBEsol": 263.4, "LDA": 250.7, "HSE06": 347.9, "methods_agree_on_the_sign": "yes"}, "zinc blende": {"r²SCAN+rVV10": 68.6, "r²SCAN": 67.8, "PBEsol": 63.1, "LDA": 64.5, "HSE06": 72.8, "methods_agree_on_the_sign": "yes"}}, "lowest_of_these": {"r²SCAN+rVV10": "wurtzite", "r²SCAN": "wurtzite", "PBEsol": "wurtzite", "LDA": "wurtzite", "HSE06": "wurtzite"}, "changes": {"from": "AlN with Sc on 33.3% of the cation sites, stress-free", "the layered hexagonal (held flat) phase's energy over the wurtzite phase's, in meV per formula unit": {"r²SCAN+rVV10": 106.6, "r²SCAN": 107.5, "PBEsol": 117.6, "LDA": 124.6, "HSE06": 114.7, "methods_agree_on_the_sign": "yes"}, "the rock salt phase's energy over the wurtzite phase's, in meV per formula unit": {"r²SCAN+rVV10": 198.3, "r²SCAN": 206.5, "PBEsol": 237.0, "LDA": 247.4, "HSE06": 238.9, "methods_agree_on_the_sign": "yes"}, "the zinc blende phase's energy over the wurtzite phase's, in meV per formula unit": {"r²SCAN+rVV10": -35.0, "r²SCAN": -34.3, "PBEsol": -35.8, "LDA": -38.7, "HSE06": -34.1, "methods_agree_on_the_sign": "yes"}, "the wurtzite phase's gap, in eV": {"r²SCAN+rVV10": -0.48, "r²SCAN": -0.52, "PBEsol": -0.44, "LDA": -0.2, "HSE06": -0.56, "methods_agree_on_the_sign": "yes"}, "the wurtzite phase's last filled and first empty levels, in eV": {"HSE06": [0.56, 0.01]}}, "phases": {"wurtzite": {"search": "PET-MAD relaxed 51 starts, of which 51 kept this phase, and r²SCAN+rVV10 refined 2.", "r²SCAN+rVV10": {"a_A": 3.287, "c_A": 5.152, "c_over_a": 1.567, "mean_u": 0.3876, "least_and_most_buckling_of_a_column_A": [0.43, 0.7], "volume_per_cation_site_A3": 24.1, "by_element": {"Ga": {"coordination": 4.0, "bond_A": 1.96, "bader_charge_e": 1.64}, "Al": {"coordination": 4.0, "bond_A": 1.903, "bader_charge_e": 2.49}, "Sc": {"coordination": 4.0, "bond_A": 2.076, "bader_charge_e": 1.89}, "N": {"coordination": 3.9, "bond_A": 1.978, "bader_charge_e": -1.87}}}, "r²SCAN": {"a_A": 3.292, "c_A": 5.169}, "PBEsol": {"a_A": 3.288, "c_A": 5.152}, "LDA": {"a_A": 3.26, "c_A": 5.101}, "gap_eV": {"r²SCAN+rVV10": 3.22, "r²SCAN": 3.23, "PBEsol": 2.75, "LDA": 2.94, "HSE06": 4.02}}, "layered hexagonal (held flat)": {"r²SCAN+rVV10": {"a_A": 3.445, "c_A": 4.478, "c_over_a": 1.3, "mean_u": 0.5, "least_and_most_buckling_of_a_column_A": [0.0, 0.0], "volume_per_cation_site_A3": 23.01, "by_element": {"Ga": {"coordination": 4.2, "bond_A": 2.003, "bader_charge_e": 1.68}, "Al": {"coordination": 4.2, "bond_A": 1.97, "bader_charge_e": 2.5}, "Sc": {"coordination": 4.7, "bond_A": 2.121, "bader_charge_e": 1.89}, "N": {"coordination": 4.3, "bond_A": 2.033, "bader_charge_e": -1.89}}}, "r²SCAN": {"a_A": 3.449, "c_A": 4.496}, "PBEsol": {"a_A": 3.448, "c_A": 4.469}, "LDA": {"a_A": 3.42, "c_A": 4.423}, "gap_eV": {"r²SCAN+rVV10": 2.21, "r²SCAN": 2.22, "PBEsol": 1.81, "LDA": 1.77, "HSE06": 3.04}, "last_filled_and_first_empty_levels'_shifts_from_the_wurtzite_phase_eV": {"HSE06": [0.98, 0.0]}}, "rock salt": {"search": "PET-MAD relaxed 51 starts, of which 51 kept this phase, and r²SCAN+rVV10 refined 2.", "r²SCAN+rVV10": {"a_A": 4.29, "volume_per_cation_site_A3": 19.74, "by_element": {"Ga": {"coordination": 5.9, "bond_A": 2.127, "bader_charge_e": 1.71}, "Sc": {"coordination": 5.9, "bond_A": 2.187, "bader_charge_e": 1.91}, "Al": {"coordination": 5.9, "bond_A": 2.081, "bader_charge_e": 2.52}, "N": {"coordination": 5.9, "bond_A": 2.136, "bader_charge_e": -1.91}}}, "r²SCAN": {"a_A": 4.299}, "PBEsol": {"a_A": 4.29}, "LDA": {"a_A": 4.253}, "gap_eV": {"r²SCAN+rVV10": 2.21, "r²SCAN": 2.23, "PBEsol": 1.75, "LDA": 1.71, "HSE06": 3.0}, "last_filled_and_first_empty_levels'_shifts_from_the_wurtzite_phase_eV": {"HSE06": [0.69, -0.33]}}, "zinc blende": {"search": "PET-MAD relaxed 51 starts, of which 51 kept this phase, and r²SCAN+rVV10 refined 2.", "r²SCAN+rVV10": {"a_A": 4.593, "volume_per_cation_site_A3": 24.23, "by_element": {"Ga": {"coordination": 4.0, "bond_A": 1.963, "bader_charge_e": 1.61}, "Sc": {"coordination": 4.0, "bond_A": 2.074, "bader_charge_e": 1.87}, "Al": {"coordination": 4.0, "bond_A": 1.908, "bader_charge_e": 2.48}, "N": {"coordination": 3.9, "bond_A": 1.981, "bader_charge_e": -1.85}}}, "r²SCAN": {"a_A": 4.602}, "PBEsol": {"a_A": 4.593}, "LDA": {"a_A": 4.553}, "gap_eV": {"r²SCAN+rVV10": 3.26, "r²SCAN": 3.27, "PBEsol": 2.79, "LDA": 2.88, "HSE06": 4.07}, "last_filled_and_first_empty_levels'_shifts_from_the_wurtzite_phase_eV": {"HSE06": [-0.19, -0.14]}}}, "r²SCAN+rVV10_structure_of_the_wurtzite_phase": {"cell_A": [[9.861, 0.0, 0.0], [0.0, 11.387, 0.0], [0.0, 0.0, 10.304]], "fractional_positions": {"Ga": "0.9995 0.0074 0.0010; 0.1669 0.2460 0.0020; 0.9952 0.0051 0.5034; 0.1560 0.2532 0.5007; 0.9958 0.1679 0.7522; 0.1654 0.4148 0.7550; 0.9954 0.6710 0.2551; 0.9935 0.4966 0.5073; 0.9966 0.6701 0.7465; 0.3322 0.1664 0.2588; 0.5048 0.4086 0.2564; 0.5091 0.2478 0.5010; 0.5071 0.9183 0.2554; 0.5027 0.9129 0.7474; 0.8321 0.2462 0.0036; 0.6716 0.9978 0.5039; 0.8326 0.2481 0.5016; 0.6734 0.1637 0.7498; 0.8321 0.4138 0.7523; 0.6601 0.4997 0.9995; 0.8366 0.9212 0.2548; 0.6748 0.5025 0.5039; 0.8292 0.7516 0.5053; 0.6714 0.6700 0.7519", "Al": "0.9977 0.1599 0.2511; 0.1580 0.9223 0.2555; 0.1603 0.9198 0.7502; 0.3398 0.4984 0.0058; 0.5004 0.7469 0.9989; 0.5096 0.7501 0.5037; 0.6693 0.1610 0.2565; 0.8390 0.9216 0.7485", "Sc": "0.1627 0.4117 0.2401; 0.9984 0.4972 0.9864; 0.1619 0.7547 0.0000; 0.1604 0.7531 0.4945; 0.3320 0.9980 0.0041; 0.5002 0.2537 0.0020; 0.3354 0.9976 0.4864; 0.3293 0.1635 0.7385; 0.5051 0.4179 0.7430; 0.3377 0.6717 0.2416; 0.3330 0.4976 0.4907; 0.3339 0.6691 0.7508; 0.6684 0.9985 0.9958; 0.8318 0.4115 0.2472; 0.8324 0.7550 0.9922; 0.6692 0.6687 0.2479", "N": "0.0016 0.0025 0.1928; 0.1608 0.2331 0.1924; 0.9957 0.1667 0.4368; 0.1519 0.4151 0.4408; 0.9996 0.0022 0.6930; 0.1520 0.2549 0.6899; 0.9991 0.1719 0.9419; 0.1828 0.4123 0.9500; 0.9963 0.5111 0.1863; 0.1576 0.7619 0.2062; 0.9855 0.6595 0.4462; 0.1515 0.9252 0.4366; 0.9989 0.5003 0.7020; 0.1577 0.7595 0.6995; 0.9986 0.6671 0.9333; 0.1572 0.9260 0.9342; 0.3302 0.9970 0.2149; 0.5053 0.2412 0.2062; 0.3316 0.1798 0.4515; 0.5153 0.4122 0.4482; 0.3286 0.9853 0.6917; 0.5117 0.2424 0.6908; 0.3287 0.1677 0.9402; 0.4953 0.4255 0.9428; 0.3439 0.4918 0.1942; 0.5053 0.7627 0.1809; 0.3473 0.6760 0.4467; 0.5161 0.9075 0.4445; 0.3236 0.4968 0.6905; 0.5118 0.7509 0.6867; 0.3398 0.6606 0.9601; 0.4986 0.9024 0.9364; 0.6688 0.0037 0.1997; 0.8334 0.2331 0.1943; 0.6701 0.1619 0.4414; 0.8328 0.4134 0.4494; 0.6733 0.9972 0.6960; 0.8336 0.2495 0.6912; 0.6721 0.1697 0.9377; 0.8194 0.4091 0.9436; 0.6582 0.4944 0.1889; 0.8408 0.7601 0.1934; 0.6662 0.6675 0.4498; 0.8353 0.9169 0.4456; 0.6808 0.5082 0.6924; 0.8340 0.7589 0.6978; 0.6562 0.6637 0.9433; 0.8444 0.9264 0.9304"}}, "run_times": ["one phase's search with PET-MAD, and its r²SCAN+rVV10 relaxations in our DFT code, 6 runs (96 atoms): 110 to 176 s each on 8 vCPUs (AMD EPYC).", "one route's r²SCAN+rVV10 relaxations and elastic bands in our DFT code, with starts and steps from PET-MAD (96 atoms): 671 s on 8 vCPUs (AMD EPYC).", "r²SCAN+rVV10 single points in our DFT code, with a search for lower electronic states and Bader charges (96 atoms): 584 s on 16 vCPUs (AMD EPYC).", "the phases, bands and saddle relaxed again in r²SCAN, in our DFT code, with steps from PET-MAD (96 atoms): 693 s on 8 vCPUs (AMD EPYC).", "r²SCAN single points in our DFT code, with a search for lower electronic states (96 atoms): 254 s on 16 vCPUs (AMD EPYC).", "the phases, bands and saddle relaxed again in PBEsol, in our DFT code, with steps from PET-MAD (96 atoms): 516 s on 8 vCPUs (AMD EPYC).", "PBEsol single points in our DFT code, with a search for lower electronic states (96 atoms): 69 s on 16 vCPUs (AMD EPYC).", "the phases, bands and saddle relaxed again in LDA, in our DFT code, with steps from PET-MAD (96 atoms): 495 s on 8 vCPUs (AMD EPYC).", "LDA single points in our DFT code, with a search for lower electronic states (96 atoms): 53 s on 16 vCPUs (AMD EPYC).", "HSE06 single points in our DFT code, with a search for lower electronic states (96 atoms): 50 s on one H200."]}